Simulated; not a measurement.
{"formula": "GdCu5", "space_group": "P6/mmm", "property": "magnetic ground state among collinear orders", "method": {"name": "r²SCAN", "program": "dft", "known_error": "On compounds whose moments are Gd's in our tests, it told rightly whether a magnet has a net moment or is an antiferromagnet in 74 of 88, and gave a net moment to 14 of the 68 antiferromagnets. Its competing phases and elements may have used one too. Put on one zero, their energies agreed within 0.13 meV per atom in nine of ten, but about one magnetic run in fifty ended in another state."}, "notes": ["The moments are spins alone, and a site's is that within a sphere whose radius is about 0.4 of its atom's shortest bond.", "The polarisation is averaged over about 0.1 eV.", "r²SCAN can choose the wrong magnetic order in a metal."], "caution": "Some of these results are doubtful; see the notes after them.", "structure": {"cell": {"a": 5.024, "c": 4.031}, "sites": [["Gd", "1a", 0, 0, 0], ["Cu", "2c", "1/3", "2/3", 0], ["Cu", "3g", 0.5, 0, 0.5]], "relaxed_in": "r²SCAN", "starting_structure": "a measured one from the Crystallography Open Database"}, "values": {"magnetic_order": "ferromagnetic", "kind_of_order_is_decided_in_this_method": true, "net_moment_μB_per_formula_unit": 7.46, "magnetisation_T": 0.99, "site_moments_μB": {"Gd": 7.09}, "spin_polarisation_at_fermi_level_percent": 18, "list_of_orders": [{"order": "parallel spins", "energy_meV_per_magnetic_atom": 0}, {"order": "spins opposed in all of the Gd–Gd pairs at 4.04 Å and 2/3 at 5.02 Å", "energy_meV_per_magnetic_atom": 3.3}, {"order": "spins opposed in none of the Gd–Gd pairs at 4.04 Å and 2/3 at 5.02 Å", "energy_meV_per_magnetic_atom": 3.7}, {"order": "spins opposed in all of the Gd–Gd pairs at 4.04 Å and 1/3 at 5.02 Å", "energy_meV_per_magnetic_atom": 9.0}]}, "measured": ["The measured magnetic order is antiferromagnetic, in a helical pattern (quoted by Bajorek and Chełkowska, Molecular Physics Reports, 2004).", "A real order can be non-collinear, or repeat over a longer distance than any of the few arrangements that are calculated."], "ground_state": {"method": "r²SCAN", "program": "dft", "energy_above_hull_meV_per_atom": 0}, "notes_on_the_results": {"notes": ["By their coarse meshes of k-points, the list's energies can be several meV off.", "Learned potentials relaxed some other structures of this formula and put them higher, and DFT didn't calculate them, so one may still be lower.", "This is the lowest state found from five collinear starts. The list's distances and energies, per Gd, are from rougher runs with fewer k-points, on the structure relaxed from parallel spins. With the full k-points, and relaxed only where that promised a gain, the best other state lies 5.6 meV per Gd higher. The list leaves out further states, from +13.8 up."]}}